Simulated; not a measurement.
{"property": "core-level binding energies and their shifts (XPS)", "surface": "bare Co(0001)", "species": "EtI (iodoethane), adsorbed whole. Its I is bonded to 2 Co of the surface.", "structure_from": "r²SCAN+rVV10 in our DFT code relaxed it, after a search with a learned potential. It's the lowest structure found in which the adsorbate stays whole, but the search also met a lower product of a reaction. In that functional it lies at -1.21 eV from the clean slab and the free adsorbate.", "series": ["Core levels after adsorption of ethyl compounds, EtX, on bare Co(0001), changing the head group X", "Core levels after adsorption of EtI on the close-packed faces of bare metals, changing the metal", "Core levels after adsorption of EtI on the metals, nitrides and oxides that meet in selective deposition, changing the surface"], "slab": "The slab was cut from the bulk crystal, with 4 atomic layers. The lowest 2 are held at the bulk's places. Here its cell has 64 Co, 2 C, I and 5 H in all, on 0.84 nm², which makes 1.19 of the added species per nm².", "definition": "A binding energy is the energy that takes one electron out of that atom's core shell, with the other electrons relaxed and the nuclei held, as in the main line of an X-ray photoelectron spectrum (XPS). It counts from the Fermi level. For a shift from a gas, the clean face's work function is added. A shift is this line less the other, so that a positive one is a higher binding energy. Its initial-state part is the change in the depth of the shell's Kohn–Sham level without a hole, and its final-state part is the rest, which is negative where the hole is better screened. Satellites, multiplets and vibrations are left out.", "method": "Plane-wave PAW DFT in VASP 6.6.1, in r²SCAN, RPBE and PBEsol, all on that one structure, with a cutoff of 450 eV, real-space projectors, Gaussian smearing of 0.15 eV, a shifted 3×3 mesh, and the Coulomb kernel cut off across the vacuum. The PAW files are Co, C, I and H. Each energy is the difference of two self-consistent total energies, with and without the hole (ΔSCF). The hole is spherical and has no spin, and the rest of the core is frozen. The runs are spin-polarised, with a free moment. The electron goes to the Fermi level. Our own classical correction, for a charge and its mirror image with the calculated dipole, takes out the repulsion of the hole's periodic images. Charges are Bader's, from critic2, and count the hole's own. They're only a rough guide to a shift, since a hole makes its atom's basin swell, and the border between two atoms of one element moves easily. So a species' gain of Bader electrons overstates what the hole draws from the slab, most of all where its atom is bonded to the surface. A bond here is a distance within about 0.4 Å of the sum of two covalent radii.", "scale": "The calculation gives only differences, so each functional is made to match one measured line of each element, which no shift depends on: I 3d5/2 at 627.56 eV in HI gas (as given by Beach, 1985); C 1s at 290.84 eV in CH4 gas (as given by Wang and Chong, 2025); Co 2p3/2 at 778.06 eV from the Fermi level in CoTe₂ (as given by Shelke et al., 2025).", "known_errors": "Our lab check was on faces of metals, clean and with atoms or small molecules. r²SCAN missed 19 measured shifts of the substrate's own top atoms by 0.07 eV on average, or 20% of their mean size (RPBE by 0.06 eV and PBEsol by 0.06 eV), and by 0.1 at most, and had the right sign in 15 of the 15 of 0.2 eV or more. It missed 34 binding energies by 0.20 eV on average, or 0.05% (RPBE by 0.26 eV and PBEsol by 0.27 eV), and by 0.7 at most. In a change of those from one species or surface to another it missed by 0.29 eV, or 23% of the changes' mean size. That met our own marks. It had no case like this one, with such a species on this sort of substrate, so these values' errors may be larger. The scale of Co is set in a metallic crystal, and carries over to other materials less well. On such scales r²SCAN's binding energies of gases were off from measurements by -0.1 to +0.1 eV for Sn, -1.2 to -0.3 eV for Ti, -1.1 to -0.3 eV for Cr, +0.3 to +0.4 eV for Fe and +0.2 to +0.9 eV for Co (at most 0.3%), and no other element was tested. A distance between such a line and another element's has that error too, and shifts between like compounds should be surer. On the molecules by which we chose the PAW files, r²SCAN's shifts differed on average from those of all-electron PySCF, whose whole core relaxes, by 0.05 eV for I (1%; 3 molecules; 0.32 eV in the final-state part alone), 0.05 eV for C (1%; 10 molecules; 0.03 eV in the final-state part alone) and 0.04 eV for Co (5%; 2 molecules; 0.17 eV in the final-state part alone). In tests on Al, Cu or Ru, a line moved by 0.02 eV on average and 0.07 at most with the holes twice as far apart, at the same coverage (6 holes, in PBEsol); by 0.01 eV on average and 0.02 at most with a finer k-mesh (6 holes, in PBEsol); by 0.04 eV on average and 0.14 at most with a cutoff of 600 eV and exact projectors (6 holes, in r²SCAN). At the top of a tall species the holes' distance moved one by 0.11 eV. No thicker slab of a metal was tested. No shift of a surface species from a free molecule was checked against measurements, and such a one also has the error of the face's vacuum level. The lines are for this coverage, and include the field of the species in the other cells. In three PBEsol tests outside metals, a quarter of the coverage moved a line by 0.14 to 0.37 eV, or 14 to 27% of the species' change to the vacuum level. A line also depends on its structure: bonds 0.02 Å shorter moved one molecule's Hf 4f by 0.22 eV.", "substrate": {"about": "Its own lines are of a hole in a supercell of 36 atoms of the bulk crystal, at the slab's calculated lattice. The scales' crystals have lattices of their own, so even a pure metal's line can differ a little from the one that sets its scale.", "binding_energy_eV": {"Co 2p3/2": {"r²SCAN": 778.42, "RPBE": 778.29, "PBEsol": 778.35}}, "clean_face's_work_function_eV": {"r²SCAN": 5.01, "RPBE": 4.78, "PBEsol": 5.1}, "work_function_with_the_species_in_r²SCAN_eV": 3.72}, "lines": [{"line": "I 3d5/2", "atom": "I1", "which_is": "I in EtI, bonded to C, and to 2 Co of the surface", "atoms_like_it_with_itself": 1, "bond_lengths_ang": {"C": [2.25], "surface Co": [2.61, 2.62]}, "height_over_the_clean_face's_outermost_heavy_atom_ang": 2.4, "binding_energy_eV": {"r²SCAN": 620.62, "RPBE": 620.56, "PBEsol": 620.53}, "shifts": [{"from": "free EtI's I bonded to C", "eV": {"r²SCAN": -0.7, "RPBE": -1.0, "PBEsol": -0.76}, "initial-state_part_in_r²SCAN_eV": 2.51, "final-state_part_in_r²SCAN_eV": -3.21}], "in_r²SCAN": {"bader_charge_without_and_with_the_hole_e": [0.03, 0.19], "species'_gain_of_bader_electrons_with_the_hole": 0.81, "correction_for_the_hole's_images_already_included_eV": 0.0}}, {"line": "C 1s", "atom": "C2", "which_is": "C in EtI, bonded to 2 H, C and I", "atoms_like_it_with_itself": 1, "bond_lengths_ang": {"H": [1.09, 1.09], "C": [1.5], "I": [2.25]}, "height_over_the_clean_face's_outermost_heavy_atom_ang": 3.4, "binding_energy_eV": {"r²SCAN": 284.08, "RPBE": 284.1, "PBEsol": 284.18}, "shifts": [{"from": "free EtI's C bonded to 2 H, C and I", "eV": {"r²SCAN": -2.54, "RPBE": -2.62, "PBEsol": -2.38}, "initial-state_part_in_r²SCAN_eV": 1.05, "final-state_part_in_r²SCAN_eV": -3.59}], "in_r²SCAN": {"bader_charge_without_and_with_the_hole_e": [-0.19, -1.12], "species'_gain_of_bader_electrons_with_the_hole": 0.94, "correction_for_the_hole's_images_already_included_eV": -0.01}}, {"line": "C 1s", "atom": "C3", "which_is": "C in EtI, bonded to 3 H and C", "atoms_like_it_with_itself": 1, "bond_lengths_ang": {"H": [1.09, 1.09, 1.1], "C": [1.5]}, "height_over_the_clean_face's_outermost_heavy_atom_ang": 3.7, "doubt": "With a hole in every cell the work function is under 2 eV, so the species probably draws too many electrons. In one such test, putting the holes twice as far apart cut those by 30%, and the line by 0.11 eV.", "binding_energy_eV": {"r²SCAN": 285.06, "RPBE": 285.03, "PBEsol": 284.93}, "shifts": [{"from": "free EtI's C bonded to 3 H and C", "eV": {"r²SCAN": -1.03, "RPBE": -1.22, "PBEsol": -1.07}, "initial-state_part_in_r²SCAN_eV": 1.1, "final-state_part_in_r²SCAN_eV": -2.13}], "in_r²SCAN": {"bader_charge_without_and_with_the_hole_e": [0.03, -1.13], "species'_gain_of_bader_electrons_with_the_hole": 0.57, "correction_for_the_hole's_images_already_included_eV": -0.11}}, {"line": "Co 2p3/2", "atom": "Co4", "which_is": "surface Co bonded to 9 Co, and to I of the species", "atoms_like_it_with_itself": 2, "bond_lengths_ang": {"Co": "2.44 to 2.52", "species I": [2.62]}, "height_over_the_clean_face's_outermost_heavy_atom_ang": 0.1, "doubt": "The atom has a moment, so its measured line is split by the hole's spin, and this is only about the mean of those parts.", "binding_energy_eV": {"r²SCAN": 778.27, "RPBE": 778.12, "PBEsol": 778.16}, "shifts": [{"from": "the substrate's own line", "eV": {"r²SCAN": -0.14, "RPBE": -0.17, "PBEsol": -0.19}, "initial-state_part_in_r²SCAN_eV": -0.2, "final-state_part_in_r²SCAN_eV": 0.06}], "in_r²SCAN": {"bader_charge_without_and_with_the_hole_e": [0.0, -0.09], "moment_without_and_with_the_hole_muB": [1.75, 0.46], "correction_for_the_hole's_images_already_included_eV": 0.0}}], "agreement_of_the_functionals": {"shifts_whose_sign_they_agree_on": 4, "shifts_whose_sign_they_disagree_on": 0, "their_mean_span": "0.19 eV, or 18% of the shifts' mean size"}, "clean_face's_top_atoms'_binding_energies_in_r²SCAN_eV": ["Co bonded to 9 Co, 0.0 Å deep: 778.28", "Co bonded to 12 Co, 1.9 Å deep: 778.47"], "structure": {"about": "In Å, with z along the outward normal. The atoms with lines are numbered, and the rest of the species and the slab's nearest atoms follow.", "cell_ang": [[9.853, 0.0, 0.0], [-4.927, 8.533, 0.0], [0.0, 0.0, 21.0]], "atoms": ["I1 0.00 0.00 0.00", "C2 -1.82 -0.89 0.99", "C3 -2.84 0.18 1.26", "Co4 0.61 -1.12 -2.29", "H -3.73 -0.29 1.70", "H -3.16 0.67 0.34", "H -2.48 0.93 1.96", "H -2.13 -1.64 0.26", "H -1.39 -1.35 1.87", "Co 0.59 -2.51 -4.30", "Co 1.83 -3.24 -2.40", "Co -0.63 -0.38 -4.27", "Co 1.81 -0.39 -4.30", "Co 3.07 -1.10 -2.39", "Co -0.64 -3.25 -2.39", "Co 1.85 1.04 -2.40", "Co -1.90 -1.12 -2.40", "Co -0.65 1.06 -2.29", "Co -3.11 1.03 -2.40", "Co -3.10 -3.24 -2.40", "Co 3.06 -2.52 -4.32", "Co -4.33 -1.10 -2.40", "Co 0.58 1.75 -4.30", "Co -1.87 -2.52 -4.32"]}, "run_times": ["the ground state of a slab in VASP, in PBEsol and then RPBE and then r²SCAN (72 atoms): 5,078 s on 16 vCPUs (AMD EPYC).", "a core hole of a slab in VASP, in PBEsol and then RPBE and then r²SCAN, 4 runs (72 atoms): 4,006 to 6,844 s each on 16 vCPUs (AMD EPYC, Intel Xeon)."]}